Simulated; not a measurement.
{"formula": "Cu3PSe2S2", "space_group": "Pmn2_1", "property": "point defect", "of": {"defect": "As on S's site"}, "method": {"name": "HSE06 supercell at one k-point, with the atoms held where r²SCAN left them after a search in PBEsol, and corrected for its size", "program": "VASP 6.6.1, with our DFT code for the band gap and the permittivities, and pydefect 0.10.1 for the correction"}, "notes": ["Charges from +1 to −1 were calculated, in a supercell of 64 atoms whose images lie 11.6 Å apart. There, at one mean-value k-point, away from Γ, VASP relaxed eight defect structures with PBEsol, and then, with r²SCAN, the best at each charge that the defect held. A relaxation stops, often at its first step in the second functional, once it is predicted to gain under 4 meV more in the first or 8 meV in the second, and that gain is counted. One that runs out of steps may have up to 50 meV left. The size correction (after Kumagai and Oba) uses a static permittivity of 11.4 to 11.8 by axis.", "Only the nearest neighbours are listed, so longer bonds may be left out.", "The remaining notes are on the crystal's structure and ground state.", "r²SCAN puts Cu's and Ag's filled d levels too high, so such a compound's gap is typically 0.6 to 1.1 eV too narrow, and can close."], "caution": "Some of these results are doubtful; see the notes after them.", "structure": {"cell": {"a": 7.371, "b": 6.509, "c": 6.238}, "sites": [["Cu", "2a", 0, 0.1721, 0], ["Cu", "4b", 0.2476, 0.3406, 0.4621], ["P", "2a", 0, 0.8188, 0.492], ["Se", "2a", 0, 0.1435, 0.6127], ["Se", "2a", 0, 0.8241, 0.1311], ["S", "4b", 0.2348, 0.6623, 0.6016]], "relaxed_in": "r²SCAN", "starting_structure": "a calculated one from the Materials Project"}, "values": {"host_band_gap_eV": 1.57, "stable_charges": [0, -1], "transition_levels": [{"charges": "0/-1", "above_valence_band_eV": null, "below_conduction_band_eV": null}]}, "ground_state": {"method": "r²SCAN", "program": "our DFT code", "energy_above_hull_meV_per_atom": 19, "magnetic_order": "none"}, "notes_on_the_results": {"notes": ["VASP then ran HSE06 on three of the defect's structures and on the perfect cell, with the atoms held. Those are the states that were stable in r²SCAN or might become so, and the hybrid hasn't tested any other charge. The valence-band top is the perfect cell's highest level, moved by r²SCAN's step from its k-point to the true top, and the gap of 1.6 eV is HSE06's by our DFT code.", "A carrier that is widely spread in r²SCAN isn't shown to be localised in the hybrid. In so small a cell its exchange with itself and the size correction then make its level too deep, so that isn't settled. In our tests such acceptors came out 0.15 to 0.35 eV deeper than measured.", "As the Fermi level rises through the gap, the defect's charge goes from 0 to −1. (0/−1) isn't settled, and came out 0.45 eV above the valence-band top and 1.13 eV below the conduction-band bottom. No positive state was found to be stable in the gap (though the crossing (+1/0) lies only 0.12 eV inside the valence band).", "Counting from the valence-band top, the study from r²SCAN's energies, in the same gap, has (0/−1) at 0.15 eV.", "At a charge of −1, it has 1 P at 2.22 Å and 3 Cu at 2.31 to 2.34 Å, where S had 1 P at 2.12 Å and 3 Cu at 2.25 to 2.32 Å. At a charge of 0, with one unpaired electron and 51% of the atoms' spin on one As and two Cu, it has 1 P at 2.26 Å and 3 Cu at 2.30 to 2.38 Å, where S had 1 P at 2.12 Å and 3 Cu at 2.25 to 2.32 Å."], "on_the_method": {"known_error": "Only two deep acceptors' levels were checked, which were 0.06 and 0.13 eV deeper than measured."}}, "run_times": {"this_property": ["Our DFT code, r²SCAN single point (16 atoms, 36 k-points): 16 s on 4 vCPUs (Intel Xeon Platinum 8488C).", "Our DFT code, HSE06 single point with band energies (16 atoms, 54 k-points, bands at 3 k-points): 4.8 min on 16 vCPUs (Intel Xeon).", "Our DFT code, r²SCAN single point with band energies (16 atoms, 64 k-points, bands at 4 k-points): 5 s on 16 vCPUs (AMD EPYC).", "Our DFT code, r²SCAN DFPT Γ-point phonons, permittivity and Born charges with their ground state (16 atoms, 96 k-points, 504-point k-mesh for the density and further k-points of its own for the field's response): 4.5 min on 16 vCPUs (AMD EPYC).", "pydefect, finite-size charge corrections, 10 runs: 2 to 3 s each on 4 vCPUs (AMD EPYC), summing to 23 s.", "Its runs, timed or not, include those on the perfect crystal, and the semilocal search for the defect's structures."]}}